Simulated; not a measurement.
{"formula": "TaV3C", "space_group": "Pnma", "property": "optical response and colour of a metal", "method": {"name": "r²SCAN", "program": "dft", "known_error": "In our tests on 21 metals, its reflectance near 633 nm missed the measured one by 4 percentage points in the median, but by 19 to 28 in copper, TiN and AuAl₂, and in an earlier test by 38 in VN."}, "notes": ["The spectrum is that of independent particles, without local fields or spin–orbit coupling. The free electrons' damping isn't calculated, but taken as 0.1 eV. The transitions between bands are smeared by 0.1 eV, and their lifetimes, which would smooth peaks and dips, are left out.", "A reflectance is a flat surface's at normal incidence, and the colour is that of its mirror reflection in daylight. They and ε are means over polarisations. The film is free-standing and has that mean ε, and the sunlight is AM1.5G. The sphere is far smaller than the wavelength, and a value for a range is a mean over photon energy.", "The lowest plasmon is taken as the first energy at which ε₁ rises through zero with an ε₂ under 2, or under 5 if that zero is sharp. The strongest peak of energy loss can lie far higher. Over 8 eV ε₁ often grazes zero, so the plasmon can be many eV wide, and another zero could have counted. Its energy hasn't been tested against measurement."], "values": {"unscreened_plasma_energy_of_free_electrons_eV": 3.65, "least_unscreened_plasma_energy_over_polarisations_eV": 2.87, "polarisation_of_plasmon_and_onset": "along b", "lowest_plasmon_eV": 22.13, "interband_onset_eV": null, "reflectance_percent": {"450 nm": 51, "550 nm": 53, "633 nm": 56, "650 nm": 57}, "permittivity_at_633_nm": {"ε1": 1.9, "ε2": 26}, "interband_ε2": {"0.5 eV": 72, "0.75 eV": 46, "1 eV": 41, "1.25 eV": 37, "1.5 eV": 32, "2 eV": 25, "3 eV": 20, "5 eV": 13}, "colour_CIELAB": {"L*": 78, "a*": 1, "b*": 3, "C*": 3}, "sunlight_absorbed_by_an_opaque_piece_percent": 41, "daylight_through_a_10_nm_film_percent": 19, "width_of_hyperbolic_range_eV": 0.0, "absorption_of_a_small_sphere_in_water_um2_per_um3": {"400 to 700 nm": 11, "700 to 1350 nm": 4.0}, "mean_interband_ε2_from_800_to_2500_nm": 43}, "structure": {"cell": {"a": 7.712, "b": 3.065, "c": 10.259}, "sites": [["Ta", "4c", 0.1698, 0.25, 0.0187], ["V", "4c", 0.0453, 0.25, 0.4195], ["V", "4c", 0.3438, 0.25, 0.2815], ["V", "4c", 0.4031, 0.25, 0.7329], ["C", "4c", 0.1447, 0.25, 0.6295]], "relaxed_in": "r²SCAN", "starting_structure": "a calculated one from the Alexandria database"}, "ground_state": {"method": "r²SCAN", "program": "dft", "energy_above_hull_meV_per_atom": 41, "magnetic_order": "none"}, "notes_on_the_results": {"notes": ["The free electrons' plasma energy is 3.65 eV (3.2 along a, 4.6 along b and 2.9 along c). The plasmon is given for light polarised along b, where the crystal conducts best. That polarisation's ε₁ first rises through zero at 1.01 eV, but with an ε₂ of 38 that is too damped to count as a plasmon. The lowest zero that is sharp, or has little loss, is the plasmon at 22.13 eV.", "For light polarised along b, the ε₂ of the transitions between bands is already over 1 at 0.3 eV, the lowest energy that is looked at, so no onset is given. A clear window, in which it stays under 1 just above the plasmon, is looked for only where the plasmon lies under 5 eV.", "At 633 nm, depending on the polarisation, it reflects 56% along a, 58% along b and 55% along c, a contrast of 2 points by the unrounded values.", "The absorption of a small sphere of it in water has no strong, clear peak between 0.5 and 5 eV, but rises to 41 μm² per μm³ by 5 eV. The sphere's plasmon needs ε₁ near −3.5 and a small ε₂.", "From 0.41 eV to 1.00 eV, ε₁ is negative for one polarisation and positive for another, and that is the widest of several such stretches. But to count as hyperbolic it has to be larger in size than ε₂ in both, and no such range is 0.05 eV wide. Within that stretch it comes nearest at 0.79 eV, where ε is −7.1 + 50i along a, −8.8 + 42i along b and 11 + 51i along c."]}, "run_times": {"this_property": ["r²SCAN single point with independent-particle optics (20 atoms, 240 k-points, 120-point k-mesh for the optics, 274 bands, k·p interpolation between the k-points): 86 s on 16 vCPUs (AMD EPYC)."]}}